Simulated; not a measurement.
{"formula": "RbNaSrBr4", "space_group": "P2_1/m", "property": "relaxed structure and formation energy", "method": {"name": "r²SCAN+rVV10", "program": "dft"}, "notes": ["A learned potential took the relaxation's first steps, and DFT finished it. No distortion of lower symmetry was looked for, except any that an order of spins or orbitals brings, so the crystal may be unstable against one.", "The hull is built from a list of measured and predicted phases of these elements, in the same method. Most of those were relaxed by a learned potential and then loosely by DFT, which in a few left the potential's cell as it was.", "A label such as Br1 counts that element's sites, in the structure's order.", "The formation energy is relative to bcc Rb, bcc Na, fcc Sr (ferromagnetic in r²SCAN+rVV10, unlike the real metal; the moments lower that metal by about 8 meV per Sr atom) and solid Br₂.", "Our list of phases has no other structure of this formula, so none was compared.", "The gap of a halide in r²SCAN+rVV10 is typically 25 to 35% too narrow, by our tests."], "values": {"formation_energy_eV_per_atom": -2.046, "energy_above_hull_meV_per_atom": 93, "cohesive_energy_eV_per_atom": 3.45, "band_gap_eV": 4.51, "gap_is_direct": true, "least_direct_gap_eV": 4.51, "density_g_per_cm3": 3.45, "volume_Å3_per_atom": 35.44, "magnetic_order": "none", "dimensions_of_bonding": 3, "is_polar": false, "nearest_neighbours_Å": {"Na–Br": 2.74, "Sr–Br": 3.04, "Rb–Br": 3.31}, "neighbours": {"Rb": "8 Br at 3.31 to 3.85 Å", "Na": "4 Br (1 at 2.74, 1 at 2.75 and 2 at 2.81 Å) [NaBr₄, with angles of 84, 102, 106 and 128°]", "Sr": "6 Br (1 at 3.04, 1 at 3.07 and 4 at 3.09 Å) [SrBr₆ trigonal prism]", "Br1": "1 Na at 2.75 Å, 1 Sr at 3.04 Å and 1 Rb at 3.31 Å", "Br2": "1 Na at 2.74 Å, 1 Sr at 3.07 Å and 3 Rb (1 at 3.44 and 2 at 3.85 Å)", "Br3": "1 Na at 2.81 Å, 2 Sr at 3.09 Å and 2 Rb at 3.52 and 3.62 Å"}, "shortest_distances_of_other_pairs_Å": {"Na–Sr": 3.9}, "lowest_mixture_of_other_formulas": [{"formula": "RbSr2Br5", "space_group": "P2_1/c", "share_of_atoms": 0.571, "formation_energy_eV_per_atom": -2.347, "structure_is_from": "the Materials Project"}, {"formula": "NaBr", "space_group": "Fm-3m", "share_of_atoms": 0.286, "formation_energy_eV_per_atom": -1.8, "structure_is_from": "the Materials Project"}, {"formula": "RbBr", "space_group": "Pm-3m", "share_of_atoms": 0.143, "formation_energy_eV_per_atom": -1.985, "structure_is_from": "the Materials Project"}], "energy_above_that_mixture_meV_per_atom": 93}, "structure": {"cell": {"a": 7.681, "b": 7.406, "c": 8.889, "beta": 101.09}, "sites": [["Rb", "2e", 0.1485, 0.25, 0.0696], ["Na", "2e", 0.3791, 0.25, 0.7021], ["Sr", "2e", 0.8201, 0.25, 0.5454], ["Br", "2e", 0.4273, 0.25, 0.4033], ["Br", "2e", 0.7206, 0.25, 0.8634], ["Br", "4f", 0.111, -0.0032, 0.7168]], "relaxed_in": "r²SCAN+rVV10", "before_relaxation": {"source": "a calculated one from the Alexandria database", "space_group": "P2_1/m", "cell": {"a": 7.974, "b": 7.78, "c": 9.111, "beta": 102.86}, "sites": [["Rb", "2e", 0.1368, 0.25, 0.0829], ["Na", "2e", 0.3875, 0.25, 0.6951], ["Sr", "2e", 0.8346, 0.25, 0.5416], ["Br", "2e", 0.4478, 0.25, 0.4025], ["Br", "2e", 0.7332, 0.25, 0.8464], ["Br", "4f", 0.1208, 0.0024, 0.7123]]}}, "notes_on_the_results": {"notes": ["Through its 4 Br, Na shares edges with 2 Sr, and corners with 2 Sr. Through its 6 Br, Sr shares edges with 2 Na and 2 Sr, and corners with 2 Na. That count leaves out Rb.", "The RbBr in the mixture lies 3 meV per atom below its usual form, which is in space group Fm-3m (COD 9009737).", "No moments survive from a start with parallel spins.", "The band gap is direct, at Γ."], "on_the_method": {"known_error": "On compounds with a large volume per atom in our tests, it missed measured formation enthalpies by 0.06 eV per atom and volumes by 1.7% on average. Its competing phases and elements may have used any of our builds. Put on one zero, their energies agreed within 0.13 meV per atom in nine of ten, but about one magnetic run in fifty ended in another state."}}, "run_times": {"relaxation_and_ground_state": ["The learned potential PET-MAD, first guess at the structure, which DFT may not use (14 atoms): 8 s on 4 vCPUs (AMD EPYC).", "r²SCAN+rVV10 single point (14 atoms, 3×3×3 k-mesh, spin-polarised): 10 s on 16 vCPUs (Intel Xeon).", "r²SCAN+rVV10 relaxation, 2 runs (14 atoms): 13 s (80 k-points, 2 steps) and 16 s (3×3×3 k-mesh, 7 steps) on 16 vCPUs (Intel Xeon).", "r²SCAN+rVV10 single point with band energies (14 atoms, 3×3×3 k-mesh, bands at 75 k-points): 21 s on 16 vCPUs (Intel Xeon).", "r²SCAN+rVV10 single point with band energies (14 atoms, 3×3×3 k-mesh, bands at 5 k-points): 14 s on 4 vCPUs (Intel Xeon).", "Together these used 17 vCPU-minutes."]}}